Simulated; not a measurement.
{"formula": "Ta5S8", "space_group": "P6_3/mmc", "property": "surface energy and work function", "of": {"face": "(0 0 0 1)", "termination": "half a plane of Ta, with 4 S at 1.56 Å beneath it as cut"}, "method": {"name": "r²SCAN on a slab", "program": "dft", "known_error": "In our r²SCAN tests on four faces of Fe and Ni, work functions were 0.25 to 1.0 eV too low, and Fe's mean surface energy matched measurement; other magnets' are untested."}, "notes": ["The slab was started in the crystal's magnetic order, and no other was tried at the face.", "The surface stress is rough: in our test on one face of a metal, it went from 0.8 to 1.9 N/m with the mesh and the thickness.", "The moments are sizes, for each element's outermost atoms, however deep those lie. Each is within a sphere whose radius is about 0.4 of its atom's shortest bond, so a change in that bond at the face changes the value by that alone.", "The cut leaves half of one plane on each side, and a face that ends in a whole plane can have very different values.", "The cut breaks 7.9 Ta–S (2.48 Å) and 2.6 Ta–Ta (3.15 Å) bonds per nm², for the two new faces together.", "The slab is bare and stoichiometric. A learned potential (PET-OMat) chose its cut and starting positions, from which r²SCAN relaxed it. A reconstruction may have been missed, and no other thickness was tried.", "The values leave out spin–orbit coupling.", "The remaining notes are on the crystal's structure and ground state.", "The magnetic orders were compared without spin–orbit coupling, which is strong on Ta, and can change which is lowest.", "r²SCAN can give a metal moments that are too large, or that the real one lacks, and can choose the wrong order."], "caution": "The crystal's structure or ground state is in some doubt; see the notes after the results.", "values": {"surface_energy_J_per_m2": 1.0, "work_function_eV": 4.3, "tensile_surface_stress_averaged_over_directions_N_per_m": -0.2, "outer_atoms_move_out_from_slab_middle_A": {"Ta": -0.21}, "moment_within_spheres_of_topmost_atoms_μB": {"Ta": 1.05}, "their_moment_within_spheres_in_the_crystal_μB": {"Ta": 0.69}}, "structure": {"cell": {"a": 6.633, "c": 12.581}, "sites": [["Ta", "2a", 0, 0, 0], ["Ta", "2b", 0, 0, 0.25], ["Ta", "6h", 0.4948, 0.9896, 0.25], ["S", "4f", "1/3", "2/3", 0.1233], ["S", "12k", 0.1671, 0.3342, 0.6247]], "relaxed_in": "r²SCAN", "starting_structure": "a guess, made by putting other elements into another crystal's structure, and relaxing or resizing it with learned potentials", "slab": {"atoms": 52, "thickness_A": 12.6, "surface_cell": {"a": 6.63, "b": 11.49, "gamma": 90.0}}}, "ground_state": {"method": "r²SCAN", "program": "dft", "energy_above_hull_meV_per_atom": 0, "magnetic_order": "ferromagnetic"}, "notes_on_the_results": {"notes": ["Another cut of this face gives 1.07 J/m², as the mean of its two sides.", "The remaining notes are on the crystal's structure and ground state.", "Only estimates put some other structures of this formula higher, so one may still be lower. They rest partly on a stored DFT result in the DFT code's r²SCAN+rVV10, shifted by a fit to the scale of the DFT code's r²SCAN, and partly on a structure that a learned potential relaxed, and DFT didn't."]}, "run_times": {"this_property": ["The learned potential PET-OMat, first guess at the structure, which DFT may not use (26 atoms): 12 s on 4 vCPUs (AMD EPYC).", "The learned potential PET-OMat, screening and relaxations of candidate slabs, 4 runs: from 48 s (at most 96 atoms, 1 face) to 5.2 min (at most 161 atoms, 9 faces) on 16 vCPUs (Intel Xeon), summing to 8.5 min.", "r²SCAN relaxation in a fixed cell, 6 runs (spin-polarised, cell with vacuum): from 37 s (26 atoms, 36 k-points, 5 steps) to 11 min (52 atoms, 18 k-points, 9 steps) on 16 vCPUs, summing to 26 min.", "r²SCAN single point, 9 runs (spin-polarised): from 53 s (26 atoms, 81 k-points, cell with vacuum) to 3.9 min (52 atoms, 270 k-points) on 16 vCPUs, summing to 23 min.", "Together these used 15 vCPU-hours.", "These runs were for 5 cuts of its faces together."]}}